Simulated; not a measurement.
{"formula": "Ba2AuIn2", "space_group": "C2/m", "property": "Mössbauer parameters", "of": {"nucleus": "197Au"}, "method": {"name": "r²SCAN", "program": "dft", "known_error": "Those of linear gold(I) were 11 to 38% too small, and those of square-planar gold(III) up to 1.9 mm/s off, most of all where the measured one is near zero."}, "notes": ["Spin–orbit coupling is left out, which can move the gradients at and beside Au and In. In our tests it moved some heavy elements' by next to nothing, and Bi's in Bi₂Se₃ by over half.", "Where the asymmetry is near 1, the signs and Vzz's axis say little.", "The line was fitted to shifts from −1.47 to +2.45 mm/s, so one outside that range may be further off."], "structure": {"cell": {"a": 12.747, "b": 4.628, "c": 12.591, "beta": 112.73}, "sites": [["Ba", "4i", 0.0163, 0, 0.1615], ["Ba", "4i", 0.1891, 0, 0.6189], ["Au", "4i", 0.3201, 0, 0.1795], ["In", "4i", 0.3025, 0, 0.943], ["In", "4i", 0.4749, 0, 0.6122]], "relaxed_in": "r²SCAN", "starting_structure": "a calculated one from the Alexandria database"}, "values": {"sites": {"Au": {"isomer_shift_mm_per_s": null, "quadrupole_splitting_mm_per_s": 2.36, "Vzz_1e21_V_per_m2": 19.6, "asymmetry": 0.93, "Vzz_axis": "at 79° to its shortest bond (to In)"}}}, "ground_state": {"method": "r²SCAN", "program": "dft", "energy_above_hull_meV_per_atom": 86, "magnetic_order": "none"}, "notes_on_the_results": {"notes": ["The parameters are for atoms at rest. Velocities are for the γ ray of 77.3 keV. The splitting has the sign of eQVzz, for the ground level's tabulated quadrupole moment Q of +547 mb (Stone, IAEA, INDC(NDS)-0833, 2021).", "At Au the isomer shift comes out as +4.67 mm/s.", "By Löwdin's projections in the DFT code, Au's d orbitals hold 9.65 electrons, and dxy + dx²−y² − (dxz + dyz)/2 − dz² is −0.03, with z along the axis of Vzz. These counts move charge from anions to cations, so they compare only between sites with like neighbours, and to about 0.03 electron. A positive imbalance makes Vzz more positive, but uneven p orbitals, which aren't counted, often outweigh it.", "The isomer shift is against a source in Pt, from the density at the nucleus by a straight line that is fitted to the measured shifts of 12 sites. It misses those by nearly a fifth of their range, so the shift isn't given as a value."]}, "run_times": {"this_property": ["r²SCAN single point with electric field gradients (10 atoms, 1,152 k-points): 44 s on 16 vCPUs (Intel Xeon).", "r²SCAN single point with electric field gradients on a coarser k-mesh as a check (10 atoms, 540 k-points): 2.4 min on 4 vCPUs (Intel Xeon).", "r²SCAN single point (10 atoms, 288 k-points): 14 s on 16 vCPUs (AMD EPYC).", "Together these used 25 vCPU-minutes."]}}